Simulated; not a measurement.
{"formula": "CsNi(SeO4)2", "space_group": "R-3", "property": "electric field gradients and quadrupole couplings", "method": {"name": "r²SCAN+U (U = 2.4 eV on Ni)", "program": "our DFT code", "known_error": "In our tests on 74 crystals, none a known magnet or with a U, 83 quadrupole couplings lay typically 10% from the measured ones, but small ones can be far off, and in four salts with nearly degenerate d orbitals Fe's Mössbauer splittings were mostly 1.6 to 3 times too large."}, "notes": ["The gradients are for atoms at rest. Vzz is the tensor's principal value of largest size. A coupling is the size of eQVzz/h, for the isotope's tabulated quadrupole moment Q (Stone, IAEA, INDC(NDS)-0833, 2021). A site's number counts its element's sites in the structure's order.", "The gradient at Ni is less sure than the known error says. In our repeats of gradients over 0.3 × 10²¹ V/m² that passed our other checks, our DFT code's and VASP's sizes differed by over a quarter at 17 of 48 sites of Ni and 12 of 44 of Ir, against 4% of all others.", "The remaining notes are on the crystal's structure and ground state.", "In our tests on oxides, the gap in r²SCAN with a U missed measured ones by 0.5 eV on average, and was about as often too wide as too narrow.", "r²SCAN+U can choose the wrong magnetic order, or give one to a crystal that really has none."], "caution": "The crystal's structure or ground state is in some doubt; see the notes after the results.", "structure": {"cell": {"a": 4.912, "c": 27.463}, "sites": [["Cs", "3a", 0, 0, 0], ["Ni", "3b", 0, 0, 0.5], ["Se", "6c", 0, 0, 0.2272], ["O", "6c", 0, 0, 0.2862], ["O", "18f", 0.0013, 0.3577, 0.1243]], "relaxed_in": "r²SCAN+U (U = 2.4 eV on Ni)", "starting_structure": "a calculated one from the Alexandria database"}, "values": {"sites": {"Cs": {"Vzz_1e21_V_per_m2": 5.86, "asymmetry": 0.46, "isotope": "133Cs", "quadrupole_coupling_size_MHz": 0.486, "highest_NQR_line_MHz": 0.102}, "Ni": {"Vzz_1e21_V_per_m2": -5.9, "asymmetry": 0.12, "isotope": "61Ni", "quadrupole_coupling_size_MHz": 23.1, "highest_NQR_line_MHz": 11.6}, "Se": {"Vzz_1e21_V_per_m2": -6.03, "asymmetry": 0.7}, "O1": {"Vzz_1e21_V_per_m2": 17.4, "asymmetry": 0.07, "Vzz_axis": "along c (towards a neighbouring Se)", "isotope": "17O", "quadrupole_coupling_size_MHz": 10.8, "highest_NQR_line_MHz": 3.23}, "O2": {"Vzz_1e21_V_per_m2": 18.2, "asymmetry": 0.24, "Vzz_axis": "towards a neighbouring Se", "isotope": "17O", "quadrupole_coupling_size_MHz": 11.3, "highest_NQR_line_MHz": 3.35}}}, "ground_state": {"method": "r²SCAN+U", "program": "our DFT code", "energy_above_hull_meV_per_atom": 57, "magnetic_order": "antiferromagnetic", "kind_of_order_is_decided_in_this_method": false}, "notes_on_the_results": {"notes": ["By Löwdin's projections, O1's p orbital along the axis of Vzz holds 1.35 electrons, and the two across it 1.77 each on average; O2's p orbital along the axis of Vzz holds 1.37 electrons, and the two across it 1.80 each on average. These counts move charge from anions to cations, so they compare only between sites with like neighbours, and to about 0.03 electron. In our tests such counts followed large changes of a gradient, but not always those of about 10%.", "The gradients are those of the magnetic state, whose order, uneven filling of the orbitals or slight distortion can give a site a gradient or an asymmetry that the structure's symmetry forbids. Where it makes a site's atoms differ, the largest is given. Vzz runs from +17.2 to +18.2 at O2. An NQR line leaves out the hyperfine field of that order, which would split it.", "The remaining notes are on the crystal's structure and ground state.", "The magnetic order is undecided, since the lowest states are too close to rank with confidence.", "A distortion to a lower symmetry strains the crystal by up to 2.5% and shifts atoms by up to 0.10 Å, which is averaged out in the structure that is given.", "The electrons with a U may settle in several states, and this is the lowest that a search found in this cell."]}, "run_times": {"this_property": ["Our DFT code, r²SCAN+U single point with electric field gradients (24 atoms, 120 k-points, spin-polarised): 73 s on 16 vCPUs (Intel Xeon).", "Our DFT code, r²SCAN+U single point (24 atoms, 120 k-points, spin-polarised): 60 s on 16 vCPUs (Intel Xeon).", "Together these used 35 vCPU-minutes."]}}